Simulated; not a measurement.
{"formula": "Nb2Ga", "space_group": "I4/mcm", "property": "relaxed structure and formation energy", "method": {"name": "r²SCAN", "program": "dft", "known_error": "On alloys and other crystals with few anions or none in our tests, it missed measured formation enthalpies by 0.05 eV per atom and volumes by 1.5% on average. Its competing phases and elements may have used any of our builds. Put on one zero, their energies agreed within 0.13 meV per atom in nine of ten, but about one magnetic run in fifty ended in another state."}, "notes": ["A learned potential took the relaxation's first steps, and DFT finished it. No distortion of lower symmetry was looked for, except any that an order of spins or orbitals brings, so the crystal may be unstable against one.", "The hull is built from a list of measured and predicted phases of these elements, in the same method. Most of those were relaxed by a learned potential and then loosely by DFT, which in a few left the potential's cell as it was.", "In our tests the cohesive energies of 22 transition metals missed by 0.4 eV per atom on average, and a compound carries its elements' errors in proportion.", "The states at the Fermi level are averaged over about 0.1 eV.", "The formation energy is relative to bcc Nb and α-Ga."], "structure": {"cell": {"a": 6.276, "c": 5.19}, "sites": [["Nb", "8h", 0.1554, 0.6554, 0], ["Ga", "4a", 0, 0, 0.25]], "relaxed_in": "r²SCAN", "before_relaxation": {"source": "a calculated one from the Alexandria database", "space_group": "I4/mcm", "cell": {"a": 6.311, "c": 5.221}, "sites": [["Nb", "8h", 0.1553, 0.6553, 0], ["Ga", "4a", 0, 0, 0.25]]}}, "values": {"formation_energy_eV_per_atom": -0.335, "energy_above_hull_meV_per_atom": 39, "cohesive_energy_eV_per_atom": 5.57, "band_gap_eV": 0.0, "states_at_fermi_level_per_eV_per_atom": 0.54, "unenhanced_sommerfeld_coefficient_mJ_per_K2_per_mol_of_atoms": 1.27, "density_g_per_cm3": 8.3, "volume_Å3_per_atom": 17.04, "magnetic_order": "none", "dimensions_of_bonding": 3, "is_polar": false, "nearest_neighbours_Å": {"Ga–Ga": 2.6, "Nb–Ga": 2.7}, "neighbours": {"Nb": "4 Ga at 2.70 Å and 11 Nb (1 at 2.76 and 10 at 3.09 to 3.36 Å)", "Ga": "2 Ga at 2.60 Å and 8 Nb at 2.70 Å"}, "lowest_mixture_of_other_formulas": [{"formula": "Nb3Ga2", "space_group": "P4/mbm", "share_of_atoms": 0.833, "formation_energy_eV_per_atom": -0.449, "structure_is_from": "the Materials Project"}, {"formula": "Nb", "share_of_atoms": 0.167}], "energy_above_that_mixture_meV_per_atom": 39}, "notes_on_the_results": {"notes": ["Another structure of this formula, one built by analogy with a form of Nb₂Al, in space group P4_2/mnm, lies 26 meV per atom below the crystal. That structure has a formation energy of −0.361 eV per atom and 16.8 Å³ per atom, and is listed with 30 atoms in its primitive cell. On its own mesh of k-points, that structure's gap is zero in r²SCAN.", "No lower state came from starting with parallel spins."]}, "run_times": {"relaxation_and_ground_state": ["The learned potential PET-MAD, first guess at the structure, which DFT may not use (6 atoms): 10 s on 4 vCPUs (AMD EPYC).", "r²SCAN single point, 5 runs (6 atoms): from 4 s (7×7×7 k-mesh, light settings) to 9 s (96 k-points, spin-polarised) on 4 vCPUs (AMD EPYC), summing to 35 s.", "r²SCAN relaxation (6 atoms, 360 k-points, 5 steps): 7 s on 4 vCPUs (AMD EPYC).", "r²SCAN single point with band energies (6 atoms, 8×8×8 k-mesh, bands at 216 k-points): 11 s on 4 vCPUs (AMD EPYC).", "Together these used 4.2 vCPU-minutes."]}}